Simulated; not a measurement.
{"formula": "Y2RhSb", "space_group": "Amm2", "property": "Mössbauer parameters", "of": {"nucleus": "121Sb"}, "method": {"name": "r²SCAN", "program": "dft", "known_error": "In our tests its isomer shifts missed 16 measured ones by 0.5 mm/s on average, and its quadrupole couplings missed 83 measured ones of various elements, three of them Sb's, by 10% in the median."}, "notes": ["The parameters are for atoms at rest. Velocities are for the γ ray of 37.13 keV. The coupling is eQVzz, for the ground level's tabulated quadrupole moment Q of −543 mb (Stone, IAEA, INDC(NDS)-0833, 2021).", "The isomer shift is against InSb, from the density at the nucleus by a straight line that is fitted to the measured shifts of 16 sites. In our tests that line put InSb itself at +0.47 mm/s, and not at zero. How well it ranks similar crystals hasn't been tested.", "Spin–orbit coupling is left out, which can move the gradients at and beside Sb. In our tests it moved some heavy elements' by next to nothing, and Bi's in Bi₂Se₃ by over half."], "structure": {"cell": {"a": 4.328, "b": 4.045, "c": 11.11}, "sites": [["Y", "2a", 0, 0, 0], ["Y", "2b", 0.5, 0, 0.2903], ["Rh", "2a", 0, 0, 0.7438], ["Sb", "2b", 0.5, 0, 0.575]], "relaxed_in": "r²SCAN", "starting_structure": "a calculated one from the Alexandria database"}, "values": {"sites": {"Sb": {"isomer_shift_mm_per_s": 1.88, "quadrupole_coupling_mm_per_s": 3.5, "Vzz_1e21_V_per_m2": -7.98, "asymmetry": 0.02, "Vzz_axis": "along b"}}}, "ground_state": {"method": "r²SCAN", "program": "dft", "energy_above_hull_meV_per_atom": 108, "magnetic_order": "none"}, "notes_on_the_results": {"notes": ["By Löwdin's projections, Sb's valence shell holds 1.47 s and 3.92 p electrons, of which the p orbital along the axis of Vzz holds 1.33 electrons, and the two across it 1.29 each on average. These counts move charge from anions to cations, so they compare only between sites with like neighbours, and to about 0.03 electron. In our tests an imbalance of under 0.2 electron followed the gradient poorly. In a few test crystals an s electron was worth about −19 mm/s of shift, and a p electron +1."]}, "run_times": {"this_property": ["r²SCAN single point with electric field gradients, 2 runs (4 atoms): 25 s (4,200 k-points) and 56 s (10,200 k-points) on 16 vCPUs (Intel Xeon).", "r²SCAN single point (4 atoms, 2,112 k-points): 51 s on 4 vCPUs (Intel Xeon).", "Together these used 25 vCPU-minutes."]}}